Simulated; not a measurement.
{"formula": "ScRhPtSn", "space_group": "I-4m2", "property": "band gap", "method": {"name": "HSE06, without phonons or spin–orbit coupling", "program": "dft", "known_error": "In our tests HSE06 closed several narrow gaps, of up to 0.3 eV, and an optical one of 0.75 eV. A zero can also be false where the real crystal has a lower symmetry."}, "structure": {"cell": {"a": 4.217, "c": 7.587}, "sites": [["Sc", "2a", 0, 0, 0], ["Rh", "2c", 0, 0.5, 0.25], ["Pt", "2d", 0, 0.5, 0.75], ["Sn", "2b", 0, 0, 0.5]], "relaxed_in": "r²SCAN", "starting_structure": "a calculated one from the Alexandria database"}, "values": {"band_gap_eV": 0.0, "band_gap_with_spin_orbit_eV": null}, "ground_state": {"method": "r²SCAN", "program": "dft", "energy_above_hull_meV_per_atom": 57, "band_gap_eV": 0.0, "band_gap_with_spin_orbit_eV": 0.0, "magnetic_order": "none"}, "notes_on_the_results": {"notes": ["HSE06 with spin–orbit coupling wasn't run, since so plain a metal would have no gap with it either."]}, "run_times": {"this_property": ["HSE06 single point with band energies (4 atoms, 245 k-points, bands at 8 k-points): 18 s on 16 vCPUs (AMD EPYC)."]}}